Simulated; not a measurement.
{"formula": "Mn2NiN", "space_group": "P6_3/mmc", "property": "orbital make-up of the electronic states", "method": {"name": "r²SCAN, with Löwdin's projections of the states", "program": "our DFT code", "known_error": "In our tests on 61 crystals, our DFT code and VASP agreed within 0.05 eV on a centre and 1 point on a share nine times in ten, but another choice of orbitals often changes a share by 10 to 60% of itself, and typically moves a centre by 0.1 eV, or by 0.3 for an early metal's d and 0.7 for a metal's p."}, "notes": ["Our DFT code projects the states on free atoms' orbitals, made orthogonal by Löwdin's method, and our own script averages over energy, so counts and shares are approximate.", "A shell's centre is the mean energy of the middle 80% of its filled states, over all its element's atoms, and its marks are the means around their 10% and 90% points. Its count includes its share of the bonds, so a formally empty shell has one too.", "What a shell has below the lowest energy that is counted, as in the 2s bands of N, O and F, is left out, so its count can be short.", "Energies are from the Fermi level, and states are counted down to −12 eV. A shell may have gaps between its marks, so its centre is a mean and needn't be a level. Weight in a distant band can pull a mark far out, and the centre too.", "Densities of states are of both spins, and are converged to about 5%, except beside narrow peaks and in dips. Those at the Fermi level are averaged over about 0.1 eV, so beside a steep edge they take in its tail.", "The rest of the states lies in shells that aren't named, such as most elements' outer s, or in no orbital, as between the atoms. Most metals' empty p shells aren't projected on, so their neighbours' counts and shares take in part of that weight.", "The remaining notes are on the crystal's structure and ground state.", "r²SCAN can give a metal moments that are too large, or that the real one lacks, and can choose the wrong order.", "r²SCAN's large moments on Mn made several metals' volumes over 5% too large in our tests."], "caution": "The crystal's structure or ground state is in some doubt; see the notes after the results.", "values": {"filled_shells": {"Mn 3d": {"electrons_per_atom": 5.5, "centre_eV": -3.21, "lower_mark_eV": -6.0, "upper_mark_eV": -1.1}, "Ni 3d": {"electrons_per_atom": 8.8, "centre_eV": -1.84, "lower_mark_eV": -3.4, "upper_mark_eV": -0.7}, "N 2p": {"electrons_per_atom": 4.4, "centre_eV": -5.62, "lower_mark_eV": -7.7, "upper_mark_eV": -1.8}}, "states_at_the_fermi_level_per_eV_per_atom": 0.49, "mean_states_per_eV_per_atom_in_ranges_from_the_fermi_level": {"−1.5 to 0 eV": 0.95, "−0.3 to 0 eV": 0.48, "0 to 0.3 eV": 0.44, "0 to 1.5 eV": 0.51}, "shares_at_the_fermi_level_percent": {"Mn 3d": 40, "Ni 3d": 34, "N 2p": 10, "the rest": 15}, "states_at_the_fermi_level_per_eV_per_atom_of_its_element": {"Mn 3d": 0.4, "Ni 3d": 0.67, "N 2p": 0.2}}, "structure": {"cell": {"a": 2.82, "c": 12.559}, "sites": [["Mn", "4f", "1/3", "2/3", 0.5957], ["Ni", "2c", "1/3", "2/3", 0.25], ["N", "2a", 0, 0, 0]], "relaxed_in": "r²SCAN", "starting_structure": "a calculated one from the Open Quantum Materials Database"}, "ground_state": {"method": "r²SCAN", "program": "our DFT code", "energy_above_hull_meV_per_atom": 127, "magnetic_order": "antiferromagnetic"}, "notes_on_the_results": {"notes": ["Within 1.5 eV of the Fermi level the density of states, per eV and atom and averaged over about 0.1 eV, is highest (2.11) at the lower end of that range. Within 1.5 eV of the Fermi level it is lowest (0.39) at +0.60 eV.", "The remaining notes are on the crystal's structure and ground state.", "In its magnetic order, a distortion strains the crystal by up to 0.5% and shifts atoms by up to 0.06 Å, which is averaged out in the structure that is given."]}, "run_times": {"this_property": ["Our DFT code, r²SCAN single point with density of states (16 atoms, 273 k-points, 1,932-point k-mesh for the density of states, spin-polarised): 36 s on 16 vCPUs (AMD EPYC)."]}}